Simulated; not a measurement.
{"formula": "BaLa2Se4", "space_group": "I-42d", "property": "Seebeck coefficient against doping and temperature", "of": {"carriers": "electrons"}, "method": {"name": "Boltzmann equation at a constant relaxation time, on r²SCAN's bands with spin–orbit coupling and without rVV10", "program": "The DFT code and BoltzTraP2 26.3.1", "known_error": "In our only tests with gaps over 1 eV in r²SCAN, on three oxides and TiCoSb, whose gaps reach 2.2 eV, it fell short of all 14 measured coefficients, typically by a third."}, "notes": ["BoltzTraP2 interpolated the bands from 129 k-points that symmetry leaves distinct, and misses further points near the edges by about 1 meV.", "Each mass is that of one parabolic band with as many electrons and the same conductivity or Seebeck coefficient.", "The values without an axis are for grains of all orientations side by side.", "While one sign of carrier conducts, the coefficient depends on how the relaxation time changes with energy, and not on its length. The second set of values has scattering in proportion to the density of states, which in doped crystals missed measurements by more, nearly always falling short, and sometimes had the wrong sign.", "Doping only moves the Fermi level in the static crystal's bands, which is crude at 10²¹ per cm³. Phonon drag and polarons are left out, and whether the crystal can be so doped or so heated isn't calculated.", "The remaining notes are on the crystal's structure and ground state.", "The gap in r²SCAN+rVV10 is typically 20 to 30% too narrow, by our tests."], "caution": "Some of these results are doubtful; see the notes after them.", "structure": {"cell": {"a": 9.277, "c": 9.211}, "sites": [["Ba", "4a", 0, 0, 0], ["La", "8d", 0.373, 0.25, 0.125], ["Se", "16e", 0.0775, 0.1694, 0.3107]], "relaxed_in": "r²SCAN+rVV10", "starting_structure": "a calculated one from the Materials Project"}, "values": {"net_doping_per_cm3": [1e+18, 1e+19, 1e+20, 1e+21], "seebeck_coefficient_microvolt_per_K": {"300 K": [-505, -312, -149, -103], "600 K": [-675, -478, -294, -156], "900 K": [-760, -562, -367, -190]}, "seebeck_coefficient_with_scattering_by_density_of_states_microvolt_per_K": {"300 K": [-417, -226, -63, 8], "600 K": [-545, -347, -159, -24], "900 K": [-629, -431, -237, -72]}, "seebeck_coefficient_by_axis_microvolt_per_K": {"a": {"300 K": [-495, -301, -134, -100], "600 K": [-660, -464, -280, -156], "900 K": [-756, -558, -364, -193]}, "c": {"300 K": [-528, -334, -174, -106], "600 K": [-697, -500, -312, -156], "900 K": [-766, -568, -372, -187]}}, "conductivity_over_relaxation_time_1e18_per_ohm_m_s": {"300 K": [0.034, 0.34, 2.9, 16], "600 K": [0.021, 0.21, 1.9, 14], "900 K": [0.014, 0.14, 1.4, 12]}, "conductivity_over_relaxation_time_by_axis_1e18_per_ohm_m_s": {"a": {"300 K": [0.035, 0.34, 2.8, 12], "600 K": [0.019, 0.18, 1.7, 12], "900 K": [0.012, 0.12, 1.2, 10]}, "c": {"300 K": [0.034, 0.33, 3.1, 24], "600 K": [0.025, 0.25, 2.4, 20], "900 K": [0.019, 0.19, 1.8, 16]}}, "fermi_level_above_the_conduction_band_bottom_eV": {"300 K": [-0.08, -0.02, 0.06, 0.17], "600 K": [-0.25, -0.13, -0.01, 0.14], "900 K": [-0.47, -0.29, -0.11, 0.09]}, "conductivity_mass_in_electron_masses": {"300 K": [0.82, 0.83, 0.98, 1.8], "600 K": [1.4, 1.4, 1.5, 1.9], "900 K": [1.9, 2.0, 2.0, 2.4]}, "seebeck_mass_in_electron_masses": {"300 K": [1.1, 1.1, 1.3, 3.7], "600 K": [2.0, 2.1, 2.2, 3.2], "900 K": [2.6, 2.6, 2.7, 2.9]}, "highest_power_factor_over_relaxation_time_1e10_W_per_m_K2_s": {"300 K": 17, "600 K": 35, "900 K": 43}, "doping_at_that_power_factor_per_cm3": {"300 K": 1e+21, "600 K": 1e+21, "900 K": 1e+21}, "seebeck_coefficient_at_that_power_factor_microvolt_per_K": {"300 K": -103, "600 K": -156, "900 K": -190}, "gap_of_these_bands_eV": 2.07}, "ground_state": {"method": "r²SCAN+rVV10", "program": "dft", "energy_above_hull_meV_per_atom": 0, "magnetic_order": "none"}, "notes_on_the_results": {"notes": ["The bands have a gap of 2.07 eV, against a gap of 2.18 eV without spin–orbit coupling. r²SCAN puts empty f bands too low and filled ones too high, so these results would be unreliable if the narrow f bands of La lay near a band edge, which this calculation doesn't tell.", "Within 0.3 eV of their bottom, the conduction bands have minima at Γ (one valley), at Γ (one valley, 0.02 eV higher), at Γ (one valley, shared by 2 bands, 0.15 eV higher), at Γ (one valley, 0.19 eV higher) and further off at other points. Valleys with a barrier of under 15 meV between them count as one.", "The highest power factor is sought among the dopings of 10¹⁷ to 10²¹ per cm³ that give the coefficient the carriers' own sign, and leave the Fermi level within 0.5 eV of the gap. At 300, 600 and 900 K it is still rising at one of those limits."]}, "run_times": {"this_property": ["r²SCAN single point, 2 runs (14 atoms): 15 s (3×3×3 k-mesh) and 31 s (5×5×5 k-mesh) on 4 vCPUs (AMD EPYC).", "r²SCAN single point with band energies, 2 runs (14 atoms, 3×3×3 k-mesh): 26 s (bands at 12 k-points) and 47 s (bands at 38 k-points) on 4 vCPUs (AMD EPYC).", "r²SCAN+SOC single point with band energies, 3 runs (14 atoms, 3×3×3 k-mesh): from 48 s (bands at 18 k-points) to 2.9 min (bands at 51 k-points) on 16 vCPUs, summing to 5.3 min.", "BoltzTraP2, band interpolation and Boltzmann transport (14 atoms, 48 bands, 129 irreducible k-points): 8 s on 4 vCPUs (AMD EPYC).", "BoltzTraP2, band interpolation and search for valleys (14 atoms, 48 bands, 129 irreducible k-points): 2 s on 4 vCPUs (AMD EPYC).", "Together these used 93 vCPU-minutes."]}}